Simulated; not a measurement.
{"formula": "Zr4NbAl3", "space_group": "P4/mmm", "property": "electric field gradients and quadrupole couplings", "method": {"name": "r²SCAN", "program": "dft", "known_error": "In our tests on 74 crystals, 83 quadrupole couplings of various elements lay typically 10% from the measured ones, and within 25% four times in five, though small ones can be far off."}, "notes": ["The gradients are for atoms at rest. Vzz is the tensor's principal value of largest size. A coupling is the size of eQVzz/h, for the isotope's tabulated quadrupole moment Q (Stone, IAEA, INDC(NDS)-0833, 2021). A site's number counts its element's sites in the structure's order."], "caution": "Some of these results are doubtful; see the notes after them.", "structure": {"cell": {"a": 4.56, "c": 7.527}, "sites": [["Zr", "4i", 0, 0.5, 0.2467], ["Nb", "1a", 0, 0, 0], ["Al", "1b", 0, 0, 0.5], ["Al", "1c", 0.5, 0.5, 0], ["Al", "1d", 0.5, 0.5, 0.5]], "relaxed_in": "r²SCAN", "starting_structure": "a calculated one from the Alexandria database"}, "values": {"sites": {"Zr": {"Vzz_1e21_V_per_m2": -2.83, "asymmetry": 0.54, "isotope": "91Zr", "quadrupole_coupling_size_MHz": 12.0, "highest_NQR_line_MHz": 3.43}, "Nb": {"Vzz_1e21_V_per_m2": 7.02, "asymmetry": 0.0, "isotope": "93Nb", "quadrupole_coupling_size_MHz": 54.3, "highest_NQR_line_MHz": 9.05}, "Al1": {"Vzz_1e21_V_per_m2": -0.96, "asymmetry": 0.0, "Vzz_axis": "along c", "isotope": "27Al", "quadrupole_coupling_size_MHz": 3.4, "highest_NQR_line_MHz": 1.02}, "Al2": {"Vzz_1e21_V_per_m2": 0.63, "asymmetry": 0.0, "Vzz_axis": "along c", "isotope": "27Al", "quadrupole_coupling_size_MHz": 2.23, "highest_NQR_line_MHz": 0.669}, "Al3": {"Vzz_1e21_V_per_m2": -1.52, "asymmetry": 0.0, "Vzz_axis": "along c", "isotope": "27Al", "quadrupole_coupling_size_MHz": 5.39, "highest_NQR_line_MHz": 1.62}}}, "ground_state": {"method": "r²SCAN", "program": "dft", "energy_above_hull_meV_per_atom": 84, "magnetic_order": "none"}, "notes_on_the_results": {"notes": ["By Löwdin's projections, Al1's p orbital along the axis of Vzz holds 0.86 electrons, and the two across it 0.78 each on average; Al2's p orbital along the axis of Vzz holds 0.79 electrons, and the two across it 0.86 each on average; Al3's p orbital along the axis of Vzz holds 0.86 electrons, and the two across it 0.79 each on average. These counts move charge from anions to cations, so they compare only between sites with like neighbours, and to about 0.03 electron. In our tests an imbalance of under 0.2 electron followed the gradient poorly.", "At Zr and Nb, a coarser mesh of k-points may change the gradient by up to a quarter, or by 0.04 × 10²¹ V/m² where it is small.", "The remaining notes are on the crystal's structure and ground state.", "Another structure of this formula, one built by analogy with a form of Zr₄NbGa₃, in space group I4/mcm, lies 64 meV per atom below the crystal."]}, "run_times": {"this_property": ["r²SCAN single point with electric field gradients (8 atoms, 2,592 k-points): 6 s on 16 vCPUs (AMD EPYC).", "r²SCAN single point with electric field gradients (8 atoms, 1,210 k-points): 20 s on 4 vCPUs (Intel Xeon).", "r²SCAN single point (8 atoms, 576 k-points): 24 s on 4 vCPUs (Intel Xeon).", "Together these used 4.5 vCPU-minutes."]}}